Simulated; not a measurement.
{"subject": "Diffusion of one Ge adatom on bare monoclinic HfO₂(-111)", "series": ["Adatoms on bare monoclinic HfO₂(-111), in which the adatom changes", "Ge adatoms on bare faces of compounds and semiconductors, in which the substrate changes"], "substrate": "The cell has Hf₃₆O₇₂ and one adatom, in 11.87 × 12.09 Å at 114°, and is 24.3 Å high. The slab was cut from the bulk crystal, with 3 trilayers, of which the lowest is held. Its back is bare. Its lattice constants are r²SCAN+rVV10's. The clean slab was relaxed in each semilocal method, also from one random shake, which found nothing lower by over 0.02 eV.", "method": {"r²SCAN+rVV10": "Plane-wave PAW in the DFT code, with a cutoff of 570 eV (the middle of a smooth one), 2 × 2 k-points centred on Γ, Gaussian smearing of 0.01 eV extrapolated to zero, and a dipole correction. Spin is collinear, with a free moment. Each site and saddle is converged to 0.03 eV/Å on DFT's own forces, and each saddle's DFT curvature along its path is negative or nearly zero, unless a doubt says otherwise. Forces had an SCF tolerance of 1e-6 eV an atom, which is looser than the default. Each energy had the default, and the program's search for lower electronic states.", "rev-vdW-DF2": "Converged in the same way in the same cell, with a cutoff of 510 eV. Its points began at r²SCAN+rVV10's, and it had no search of its own for other sites or paths.", "PBEsol": "Converged in the same way in the same cell, with a cutoff of 510 eV. r²SCAN+rVV10's points didn't give its barriers, so it had a search of its own, from those paths.", "HSE06+D3(BJ)": "Single points on r²SCAN+rVV10's structures, at 510 eV, with the search for lower electronic states. D3 has its published weights, under which its coefficients can jump along a path, so the barriers are HSE06's without it. Only each route's highest saddle was repeated.", "search": "The learned potential PET-MAD-S v1.6.0, corrected to this case's 158 r²SCAN+rVV10 points, proposed the structures. From 31 unlike places it found 12 sites and traced 27 paths between sites. Exchange with the surface's atoms isn't covered. Every energy here is DFT's, but which sites a saddle joins, and the stability of each point in other directions, rest on that corrected potential. One more round let routes stop at minima beneath the surface that lie above the lowest site, and gave no clearly lower route on the corrected potential.", "left_out": "The energies have no zero-point or thermal part, and no spin–orbit coupling. The cell is neutral, and the surface has no defects but those named."}, "known_errors": ["Against 87 measured barriers on flat faces, mostly of metals, r²SCAN+rVV10's median error is 26% (0.08 eV), more often too high than too low, which misses our mark of 20%. Between cases that share an adatom or a substrate and differ by over 0.1 eV, it has the right order in 169 of 186 pairs, with a mean error of 47% of the mean difference. The measurements have errors too, and those of different laboratories sometimes differ severalfold. Only 9 of them aren't on metals (Ge(001), Si(001), TiO2(110), graphene), and there the median error is 31% (0.09 eV), or 26% in PBEsol.", "Against 26 measured adsorption energies of metal atoms, nearly all on metals, r²SCAN+rVV10's median error is 26% (0.53 eV; always guessing the measured median gives 15%), and it binds too strongly in 21. That misses our mark of 10%.", "A harder search from other starts, begun on another potential, was made for 19 random cases of this sort (4 slower ones, on the less symmetric faces above all, had not ended, and may do worse). It changed 1 of 18 barriers by over 0.03 eV (+0.12 eV), and 3 more had a value in only one of the searches. Rearranged structures are only met by chance, and it met one over 0.1 eV below the usual search's lowest in 4 of those cases. In one its lowest site was 0.1 eV (3%) lower.", "Thicker or wider slabs of this sort weren't tried with an adatom."], "meanings": "An adsorption energy is from the clean slab and the free atom, and is negative where the atom binds. A barrier for hopping is the highest saddle on the lowest route that was found from the adatom's lowest site to a copy of it, less that site's energy. A structure counts as rearranged, and not as a site, if an atom of the slab has left its place, or if the adatom lies over 2 Å below where it would touch the slab from above (by covalent radii).", "doubts": ["Some of these results are doubtful; see the notes after them."], "energies_eV": {"barrier for hopping, in the easiest direction": {"r²SCAN+rVV10": 0.72, "rev-vdW-DF2": 0.769, "HSE06": 0.67}, "barrier for hopping, in any other direction": {"r²SCAN+rVV10": 1.109, "rev-vdW-DF2": 1.013, "PBEsol": 1.099, "HSE06": 1.036}, "adsorption energy": {"r²SCAN+rVV10": -2.421, "rev-vdW-DF2": -2.334, "PBEsol": -2.631, "HSE06+D3(BJ)": -2.37}}, "agreement_between_methods": ["The barrier for hopping spans 0.172 eV among these 4 methods, or 23% of their mean size.", "The adsorption energy spans 0.297 eV among these 4 methods, or 12% of their mean size.", "They agree on the sign of each energy that more than one of them gives."], "rates_per_second": {"about": "At 25, 100, 250 and 400 °C, for crossing one copy of that saddle from the site that its barrier counts from, by transition-state theory with no tunnelling or recrossing. Every method takes r²SCAN+rVV10's prefactors, which treat the adatom alone, on a held slab, as a quantum harmonic oscillator. The prefactors haven't been checked against measurements, and an error of 0.1 eV in a barrier changes a rate 49-fold at 25 °C and 5.6-fold at 400 °C.", "hopping, in the easiest direction": {"prefactor": "9.8e12, 9.7e12, 9.5e12, 9.4e12 (from vibrations of 4.8, 5.0 and 6.2 THz at the site, and 2.8 and 5.7 THz across the saddle)", "r²SCAN+rVV10": "6.6e0, 1.8e3, 1.1e6, 3.8e7", "rev-vdW-DF2": "9.9e-1, 4.0e2, 3.7e5, 1.7e7", "PBEsol": "5.7e-2, 4.1e1, 7.4e4, 4.7e6", "HSE06": "4.6e1, 8.6e3, 3.3e6, 9.1e7", "fastest_over_slowest": "8.1e2, 2.1e2, 45, 19"}, "hopping, in any other direction": {"prefactor": "1.2e13, 1.2e13, 1.2e13, 1.2e13 (from vibrations of 4.8, 5.0 and 6.2 THz at the site, and 2.9 and 4.4 THz across the saddle)", "r²SCAN+rVV10": "2.2e-6, 1.3e-2, 2.5e2, 5.9e4", "rev-vdW-DF2": "9.4e-5, 2.5e-1, 2.1e3, 3.1e5", "PBEsol": "3.3e-6, 1.7e-2, 3.1e2, 7.0e4", "HSE06": "3.8e-5, 1.2e-1, 1.2e3, 2.1e5", "fastest_over_slowest": "42, 20, 8.4, 5.2"}}, "routes_in_r²SCAN+rVV10": {"barrier for hopping, in the easiest direction": "On the corrected potential the route has 5 moves, of 1.9, 0.7, 3.2, 2.1 and 1.1 Å, and advances by (0.6, 7.3) Å.", "barrier for hopping, in any other direction": "On the corrected potential the route has 8 moves, of 0.7, 1.6, 1.2, 0.5, 2.2, 1.0, 2.1 and 1.1 Å, and advances by (-5.6, 3.7) Å."}, "sites_and_saddles_in_r²SCAN+rVV10": {"lowest site": {"nearest_neighbours_A": "1 O at 1.97, 1 O at 2.09, 1 Hf at 2.80, 1 Hf at 2.83, 1 O at 3.02, 1 Hf at 3.06", "height_over_the_clean_slab's_outermost_atom_A": 0.56, "most_displaced_atom_of_the_slab": "O, by 0.41 Å", "adatom's_Bader_charge_e": 0.25, "adatom's_Hirshfeld_moment_muB": 0.0, "highest_filled_and_lowest_empty_level_at_the_sampled_k_points_from_the_vacuum_eV": {"r²SCAN+rVV10": [-4.55, -2.55], "HSE06+D3(BJ)": [-4.78, -2.17]}, "atoms_around_the_adatom_A": "Ge 0.00 0.00 0.00; O 0.05 1.90 -0.54; O -0.11 -0.22 -2.08; Hf -2.09 -0.84 -1.67; Hf 1.34 1.35 -2.10; O -0.75 -2.55 -1.44; Hf 1.17 -2.05 -1.96; O -2.65 1.29 -1.12; O 3.12 1.34 -1.04; O 2.38 -0.49 -2.71; Hf -1.43 3.06 -1.51; O -0.40 2.43 -3.06; O 3.08 -2.51 -1.16; O -3.23 -2.42 -1.00"}, "saddle of the hop in the easiest direction": {"energy_over_the_lowest_site_eV": 0.72, "nearest_neighbours_A": "1 O at 1.96, 1 O at 2.71, 1 O at 3.10, 1 Hf at 3.10, 1 Hf at 3.37, 1 Hf at 3.54", "height_over_the_clean_slab's_outermost_atom_A": 1.31, "most_displaced_atom_of_the_slab": "O, by 0.40 Å", "adatom's_Bader_charge_e": 0.18, "adatom's_Hirshfeld_moment_muB": 0.07, "highest_filled_and_lowest_empty_level_at_the_sampled_k_points_from_the_vacuum_eV": {"r²SCAN+rVV10": [-4.09, -2.96], "HSE06+D3(BJ)": [-4.25, -2.66]}, "adatom's_rough_share_of_the_motion_along_the_path": 0.92, "atoms_around_the_adatom_A": "Ge 0.00 0.00 0.00; O 0.76 1.24 -1.31; O -1.89 0.58 -1.86; O 0.74 -0.99 -2.84; Hf -1.24 -1.57 -2.37; Hf -0.71 2.39 -2.27; Hf 2.00 0.60 -2.86; O 0.00 -3.31 -2.22; O 0.33 1.71 -3.82"}, "saddle of the hop in another direction": {"energy_over_the_lowest_site_eV": 1.109, "nearest_neighbours_A": "1 O at 2.34, 1 O at 2.54, 1 Hf at 2.78, 1 O at 2.91, 1 Hf at 3.15", "height_over_the_clean_slab's_outermost_atom_A": 0.93, "most_displaced_atom_of_the_slab": "O, by 0.34 Å", "adatom's_Bader_charge_e": 0.16, "adatom's_Hirshfeld_moment_muB": 0.02, "highest_filled_and_lowest_empty_level_at_the_sampled_k_points_from_the_vacuum_eV": {"r²SCAN+rVV10": [-4.63, -3.24], "HSE06+D3(BJ)": [-4.82, -2.95]}, "adatom's_rough_share_of_the_motion_along_the_path": 0.81, "atoms_around_the_adatom_A": "Ge 0.00 0.00 0.00; O 1.54 1.01 -1.44; O -1.86 -1.47 -0.92; Hf -0.40 1.46 -2.33; O 0.09 -0.56 -2.85; Hf 2.14 -1.07 -2.05; O 0.93 -2.65 -1.43; O -2.38 0.88 -2.19; Hf -0.91 -2.49 -2.40; Hf -3.53 -0.76 -1.84; O -1.51 3.22 -2.02"}}, "in_the_other_searches": {"PBEsol": {"lowest site": {"nearest_neighbours_A": "1 O at 1.98, 1 O at 2.09, 1 Hf at 2.80, 1 Hf at 2.83, 1 O at 3.00, 1 Hf at 3.05", "size_of_the_adatom's_moment_muB": 0.0}, "saddle of the easiest hop": {"nearest_neighbours_A": "1 O at 1.95, 1 O at 2.45, 1 Hf at 2.83, 1 O at 2.83, 1 Hf at 3.34, 1 Hf at 3.38", "size_of_the_adatom's_moment_muB": 0.0}}}, "clean_surface": {"band_edges_on_a_Γ_centred_2x2_mesh_from_the_vacuum_eV": {"r²SCAN+rVV10": [-6.84, -2.36], "HSE06+D3(BJ)": [-7.53, -1.91]}, "the_same_at_the_k_points_of_the_adatom's_runs,_which_can_miss_the_edges": {"r²SCAN+rVV10": [-6.84, -2.36], "HSE06+D3(BJ)": [-7.53, -1.91]}}, "free_atom": {"moment_muB": {"r²SCAN+rVV10": 2.0, "rev-vdW-DF2": 2.0, "PBEsol": 2.0, "HSE06+D3(BJ)": 2.0}}, "notes_on_the_results": {"doubts": ["The search in r²SCAN+rVV10 and PBEsol ended with a site or path that DFT hadn't converged and that might change a barrier."]}, "run_times": ["r²SCAN+rVV10 relaxation of a clean slab (108 atoms): 314 s on 16 vCPUs (AMD EPYC).", "search for sites and paths on the learned potential PET-MAD-S v1.6.0 (109 atoms): 1,449 s on 16 vCPUs (AMD EPYC).", "r²SCAN+rVV10 single points that steer the search in the DFT code, 26 runs (109 atoms): 411 to 2,426 s each on 16 vCPUs (AMD EPYC, AMD EPYC 9755, Intel Xeon).", "search for sites and paths on the learned potential PET-MAD-S v1.6.0, corrected to the DFT points so far, 20 runs (109 atoms): 2,485 to 9,967 s each on 16 vCPUs (AMD EPYC, Intel Xeon).", "r²SCAN+rVV10 points that settle a minimum, and its search for lower states, in the DFT code (109 atoms): 1,422 s on 16 vCPUs (Intel Xeon).", "r²SCAN+rVV10 points that settle a saddle, and its search for lower states, in the DFT code, 6 runs (109 atoms): 1,223 to 3,148 s each on 16 vCPUs (AMD EPYC, Intel Xeon).", "r²SCAN+rVV10 points that settle a saddle, and its search for lower states, in the DFT code, 8 runs (109 atoms): 71 to 139 s each on one H100.", "r²SCAN+rVV10 single points that steer the search in the DFT code, 6 runs (109 atoms): 18 to 37 s each on one H100.", "r²SCAN+rVV10 single point of a clean slab, with the search for lower states, in the DFT code (108 atoms): 227 s on 16 vCPUs (AMD EPYC).", "r²SCAN+rVV10 states of a free atom in the DFT code (1 atoms): 449 s on 8 vCPUs (Intel Xeon).", "r²SCAN+rVV10 single point of a clean slab, for its band edges, in the DFT code (108 atoms): 9 s on one H200.", "r²SCAN+rVV10 single points for the adatom's vibrations in the DFT code, 3 runs (109 atoms): 24 to 42 s each on one H100.", "rev-vdW-DF2 relaxation of a clean slab, 2 runs (108 atoms): 100 to 185 s each on 16 vCPUs (AMD EPYC, Intel Xeon 6975P-C).", "rev-vdW-DF2 single point of a clean slab, with the search for lower states, in the DFT code (108 atoms): 292 s on 16 vCPUs (Intel Xeon).", "rev-vdW-DF2 states of a free atom in the DFT code (1 atoms): 90 s on 8 vCPUs (AMD EPYC).", "rev-vdW-DF2 points that settle a minimum, and its search for lower states, in the DFT code (109 atoms): 48 s on one H100.", "rev-vdW-DF2 points that settle a saddle, and its search for lower states, in the DFT code, 4 runs (109 atoms): 67 to 101 s each on one H100.", "PBEsol relaxation of a clean slab, 2 runs (108 atoms): 100 to 491 s each on 16 vCPUs (Intel Xeon, Intel Xeon 6975P-C).", "PBEsol single point of a clean slab, with the search for lower states, in the DFT code (108 atoms): 836 s on 16 vCPUs (Intel Xeon).", "PBEsol states of a free atom in the DFT code (1 atoms): 46 s on 8 vCPUs (AMD EPYC).", "PBEsol points that settle a minimum, and its search for lower states, in the DFT code (109 atoms): 35 s on one H100.", "PBEsol points that settle a saddle, and its search for lower states, in the DFT code, 17 runs (109 atoms): 59 to 223 s each on one H100.", "PBEsol single points that steer the search in the DFT code, 19 runs (109 atoms): 17 to 38 s each on one H100.", "HSE06+D3(BJ) single point of a clean slab, with the search for lower states, in the DFT code (108 atoms): 1,748 s on 32 vCPUs (AMD EPYC).", "HSE06+D3(BJ) states of a free atom in the DFT code (1 atoms): 131 s on 8 vCPUs (Intel Xeon).", "HSE06+D3(BJ) single point of a clean slab, for its band edges, in the DFT code (108 atoms): 179 s on 32 vCPUs (AMD EPYC).", "HSE06+D3(BJ) single points, with the search for lower states, in the DFT code (109 atoms): 235 s on one H100."]}